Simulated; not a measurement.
{"formula": "C16H13ClO2", "space_group": "P2_1", "property": "relaxed structure and formation energy", "method": {"name": "r²SCAN+rVV10", "program": "dft", "known_error": "On molecular and organic crystals with hydrogen in our tests, none with a Hubbard U, it put 14 formation energies 0.1 eV per atom below their measured enthalpies, and made volumes 5% too small, on average. Its competing phases and elements may have used any of our builds. Put on one zero, their energies agreed within 0.13 meV per atom in nine of ten, but about one magnetic run in fifty ended in another state."}, "notes": ["The hull is built from a list of measured and predicted phases of these elements, in the same method. Most of those were relaxed by a learned potential and then loosely by DFT, which in a few left the potential's cell as it was.", "The formation energy leaves out zero-point energy, which matters with so much hydrogen.", "The cohesive energy is relative to free atoms, and not to free molecules.", "An organic compound can lie far above the hull and still keep, since its bonds change only over high barriers.", "The groups are judged by their atoms' distances, and leave out bonds to metals.", "A label such as C1 counts that element's sites, in the structure's order.", "The formation energy is relative to graphite, H₂ molecules, O₂ molecules and Cl₂ molecules.", "Our list of phases has no other structure of this formula, so none was compared.", "In a crystal of molecules, the gap in r²SCAN+rVV10 was typically 35 to 45% narrower than by G₀W₀ in our tests."], "structure": {"cell": {"a": 11.042, "b": 4.498, "c": 13.524, "beta": 112.26}, "sites": [["C", "2a", 0.0271, -0.0183, 0.1445], ["C", "2a", 0.0426, 0.1418, 0.2366], ["C", "2a", 0.1111, 0.03, 0.0914], ["C", "2a", 0.1211, 0.8315, 0.7082], ["C", "2a", 0.1432, 0.3498, 0.2765], ["C", "2a", 0.1742, 0.762, 0.6223], ["C", "2a", 0.2094, 0.2411, 0.131], ["C", "2a", 0.2272, 0.3997, 0.2236], ["C", "2a", 0.2295, 0.8763, 0.8147], ["C", "2a", 0.2771, 0.9864, 0.6254], ["C", "2a", 0.2914, 0.0836, 0.5331], ["C", "2a", 0.3424, 1, 0.8214], ["C", "2a", 0.3632, 0.0901, 0.7257], ["C", "2a", 0.39, 0.2854, 0.5392], ["C", "2a", 0.463, 0.287, 0.7308], ["C", "2a", 0.4762, 0.3852, 0.638], ["H", "2a", 0.0226, 0.5671, 0.5123], ["H", "2a", 0.0514, 0.3202, 0.8847], ["H", "2a", 0.0603, 0.0332, 0.6852], ["H", "2a", 0.0994, 0.9056, 0.0197], ["H", "2a", 0.1548, 0.4736, 0.3484], ["H", "2a", 0.2213, 0.5426, 0.641], ["H", "2a", 0.2112, 0.8173, 0.8856], ["H", "2a", 0.224, 0.0033, 0.4565], ["H", "2a", 0.3049, 0.5624, 0.2532], ["H", "2a", 0.3992, 0.3669, 0.4669], ["H", "2a", 0.4189, 0.0474, 0.8985], ["H", "2a", 0.4473, 1.0427, 0.3571], ["H", "2a", 0.4716, 0.8682, 0.1919], ["O", "2a", 0.0399, 0.5834, 0.7116], ["O", "2a", 0.0731, 0.7526, 0.5192], ["Cl", "2a", 0.3096, 0.3156, 0.0607]], "relaxed_in": "r²SCAN+rVV10", "before_relaxation": {"source": "a measured one from the Crystallography Open Database", "space_group": "P2_1", "cell": {"a": 11.263, "b": 4.621, "c": 13.894, "beta": 110.97}, "sites": [["C", "2a", 0.0271, 0, 0.1466], ["C", "2a", 0.0432, 0.1539, 0.2358], ["C", "2a", 0.1105, 0.0427, 0.0946], ["C", "2a", 0.1193, 0.8418, 0.7087], ["C", "2a", 0.1427, 0.3476, 0.2741], ["C", "2a", 0.1703, 0.7769, 0.6243], ["C", "2a", 0.2082, 0.2374, 0.1326], ["C", "2a", 0.2261, 0.3891, 0.2225], ["C", "2a", 0.2259, 0.8803, 0.8113], ["C", "2a", 0.2732, 0.991, 0.626], ["C", "2a", 0.29, 0.0822, 0.5372], ["C", "2a", 0.335, 0.9962, 0.8162], ["C", "2a", 0.3566, 0.0881, 0.7224], ["C", "2a", 0.3884, 0.2745, 0.543], ["C", "2a", 0.4553, 0.2779, 0.7259], ["C", "2a", 0.4703, 0.368, 0.6365], ["H", "2a", 0.0277, 0.6347, 0.5184], ["H", "2a", 0.0393, 0.3683, 0.8785], ["H", "2a", 0.0681, 0.0188, 0.6916], ["H", "2a", 0.1002, 0.9403, 0.0345], ["H", "2a", 0.1534, 0.4496, 0.3343], ["H", "2a", 0.2081, 0.583, 0.6364], ["H", "2a", 0.2146, 0.822, 0.8716], ["H", "2a", 0.2358, 0.016, 0.4734], ["H", "2a", 0.2936, 0.5178, 0.2481], ["H", "2a", 0.398, 0.339, 0.4828], ["H", "2a", 0.3994, 0.0202, 0.88], ["H", "2a", 0.4636, 0.9928, 0.3602], ["H", "2a", 0.4889, 0.8436, 0.2107], ["O", "2a", 0.0388, 0.5998, 0.7118], ["O", "2a", 0.0722, 0.779, 0.525], ["Cl", "2a", 0.3098, 0.2976, 0.0647]]}}, "values": {"formation_energy_eV_per_atom": -0.113, "energy_above_hull_meV_per_atom": 222, "cohesive_energy_eV_per_atom": 5.14, "band_gap_eV": 3.16, "gap_is_direct": false, "least_direct_gap_eV": 3.45, "density_g_per_cm3": 1.46, "volume_Å3_per_atom": 9.71, "magnetic_order": "none", "covalent_groups_of_non_metals_per_formula_unit": {"C16H13ClO2": 1}, "dimensions_of_bonding": 0, "is_polar": true, "nearest_neighbours_Å": {"H–O": 0.99, "C–H": 1.08, "C–C": 1.34, "C–O": 1.37, "C–Cl": 1.74}, "neighbours": {"C1, C3, C5, C8, C11, C12, C14, C15 and C16": "1 H at 1.08 to 1.09 Å and 2 C at 1.34 to 1.46 Å (C–C–C 119 to 121°)", "C2": "1 O at 1.37 Å and 2 C at 1.39 Å", "C4 and C6": "1 H at 1.10 Å, 1 O at 1.42 to 1.44 Å and 2 C at 1.50 to 1.52 Å", "C7": "2 C at 1.39 Å (121° apart) and 1 Cl at 1.74 Å", "C9": "1 H at 1.08 Å and 2 C at 1.34 and 1.50 Å (C–C–C 120°)", "C10 and C13": "3 C at 1.39 to 1.51 Å", "H1": "1 O at 0.99 Å, facing 1 O at 1.72 Å (O–H···O 172°)", "H2, H3, H4, H5, H6, H7, H8, H9, H10, H11, H12 and H13": "1 C at 1.08 to 1.10 Å", "O1": "2 C at 1.37 and 1.44 Å (114° apart)", "O2": "1 H at 0.99 Å and 1 C at 1.42 Å", "Cl": "1 C at 1.74 Å"}, "lowest_mixture_of_other_formulas": [{"formula": "C", "share_of_atoms": 0.438}, {"formula": "CH4", "space_group": "I-43m", "share_of_atoms": 0.312, "formation_energy_eV_per_atom": -0.258, "structure_is_from": "the Materials Project"}, {"formula": "(H3O)Cl·2H2O", "space_group": "Cc", "share_of_atoms": 0.172, "formation_energy_eV_per_atom": -1.036, "structure_is_from": "the Materials Project"}, {"formula": "(H3O)Cl", "space_group": "R3m", "share_of_atoms": 0.078, "formation_energy_eV_per_atom": -0.969, "structure_is_from": "the Materials Project"}], "energy_above_that_mixture_meV_per_atom": 222}, "measured": ["Measured at an unlisted temperature: a = 11.263 Å, b = 4.621 Å, c = 13.894 Å and β = 110.97° (Journal of Organic Chemistry, 2012; COD 4027676). The relaxed volume is 7.9% smaller. In the measured cell, the relaxed fractional coordinates put every atom but H within 0.15 Å of its measured place, and every H within 0.32 Å. A measured place of H is often rough, above all where it was found with X-rays, which hardly see H and put it too near the atom that it is bonded to."], "notes_on_the_results": {"notes": ["DFT reaches this structure both by itself and after a learned potential has taken the relaxation's first steps. No distortion of lower symmetry was looked for, except any that an order of spins or orbitals brings, so the crystal may be unstable against one.", "Its volume ends 8% smaller than in the measured structure from which it began. The calculation leaves out thermal and zero-point expansion.", "The strongest bonds, judged by their lengths, form separate C₁₆H₁₃O₂Cl groups, and the shortest contact between those is H–O at 1.72 Å. Between atoms other than H it is O–O at 2.70 Å.", "No moments survive from a start with parallel spins.", "The band gap is indirect, from the zone-boundary point k = (0, 0.5, 0) to the zone-boundary point k = (0.5, 0, 0). The least direct gap lies at the zone-boundary point k = (0, 0.5, 0). Here k is in the reciprocal axes of the conventional cell."]}, "run_times": {"relaxation_and_ground_state": ["The learned potential PET-MAD, first guess at the structure, which DFT may not use (64 atoms): 59 s on 4 vCPUs (AMD EPYC).", "r²SCAN+rVV10 single point, 2 runs (64 atoms, 18 k-points, spin-polarised): 21 to 29 s each on 16 vCPUs (Intel Xeon).", "r²SCAN+rVV10 relaxation, 3 runs (64 atoms): from 34 s (15 k-points, 12 steps) to 48 s (18 k-points, 13 steps) on 16 vCPUs (Intel Xeon), summing to 2.1 min.", "r²SCAN+rVV10 single point with band energies, 2 runs (64 atoms, 18 k-points): 33 s (bands at 57 k-points) and 40 s (bands at 28 k-points) on 16 vCPUs (Intel Xeon).", "Together these used 70 vCPU-minutes."]}}